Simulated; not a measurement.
{"formula": "ZrPtZn", "space_group": "Cmcm", "property": "relaxed structure and formation energy", "method": {"name": "r²SCAN", "program": "dft", "known_error": "On alloys and other crystals with few anions or none in our tests, it missed measured formation enthalpies by 0.05 eV per atom and volumes by 1.5% on average. Its competing phases and elements may have used any of our builds. Put on one zero, their energies agreed within 0.13 meV per atom in nine of ten, but about one magnetic run in fifty ended in another state."}, "notes": ["A learned potential took the relaxation's first steps, and DFT finished it. No distortion of lower symmetry was looked for, except any that an order of spins or orbitals brings, so the crystal may be unstable against one.", "The values with spin–orbit coupling rest on a further run, with no atom moved. All the others leave it out.", "The hull is built from a list of measured and predicted phases of these elements, in the same method. Most of those were relaxed by a learned potential and then loosely by DFT, which in a few left the potential's cell as it was.", "In our tests the cohesive energies of 22 transition metals missed by 0.4 eV per atom on average, and a compound carries its elements' errors in proportion.", "The states at the Fermi level are averaged over about 0.1 eV.", "The formation energy is relative to ω-Zr (lower in r²SCAN than its usual form), fcc Pt and hcp Zn.", "Our list of phases has no other structure of this formula, so none was compared."], "values": {"formation_energy_eV_per_atom": -0.914, "energy_above_hull_meV_per_atom": 0, "cohesive_energy_eV_per_atom": 5.19, "band_gap_eV": 0.0, "states_at_fermi_level_per_eV_per_atom": 0.53, "unenhanced_sommerfeld_coefficient_mJ_per_K2_per_mol_of_atoms": 1.26, "density_g_per_cm3": 11.2, "volume_Å3_per_atom": 17.38, "magnetic_order": "none", "formation_energy_with_spin_orbit_eV_per_atom": -0.909, "band_gap_with_spin_orbit_eV": 0.0, "states_at_fermi_level_with_spin_orbit_per_eV_per_atom": 0.5, "dimensions_of_bonding": 3, "is_polar": false, "nearest_neighbours_Å": {"Zn–Zn": 2.64, "Pt–Zn": 2.72, "Zr–Pt": 2.76}, "neighbours": {"Zr": "5 Pt (2 at 2.76, 2 at 2.78 and 1 at 2.84 Å), 6 Zn (2 at 3.01 and 4 at 3.14 Å) and 4 Zr at 3.52 Å", "Pt": "4 Zn at 2.72 Å and 5 Zr (2 at 2.76, 2 at 2.78 and 1 at 2.84 Å)", "Zn": "2 Zn at 2.64 Å, 4 Pt at 2.72 Å and 6 Zr (2 at 3.01 and 4 at 3.14 Å)"}, "shortest_distances_of_other_pairs_Å": {"Pt–Pt": 3.3}, "lowest_mixture_of_other_formulas": [{"formula": "Zr2Pt2Zn3", "space_group": "C2/m", "share_of_atoms": 0.778, "formation_energy_eV_per_atom": -0.779, "structure_is_from": "Alexandria"}, {"formula": "ZrPt", "space_group": "Cmcm", "share_of_atoms": 0.222, "formation_energy_eV_per_atom": -1.207, "structure_is_from": "the Materials Project"}], "energy_above_that_mixture_meV_per_atom": -40}, "structure": {"cell": {"a": 4.325, "b": 9.116, "c": 5.29}, "sites": [["Zr", "4c", 0, 0.2972, 0.25], ["Pt", "4c", 0, 0.6083, 0.25], ["Zn", "4a", 0, 0, 0]], "relaxed_in": "r²SCAN", "before_relaxation": {"source": "a calculated one, made by putting other elements into a structure from the Materials Project or the Crystallography Open Database and relaxing it with the learned potential PET-OMat", "space_group": "Cmcm", "cell": {"a": 4.367, "b": 9.1, "c": 5.338}, "sites": [["Zr", "4c", 0, 0.2963, 0.25], ["Pt", "4c", 0, 0.6095, 0.25], ["Zn", "4a", 0, 0, 0]]}}, "notes_on_the_results": {"notes": ["The relaxed crystal is itself among the listed phases, one from Alexandria.", "No lower state came from starting with parallel or opposed spins."]}, "run_times": {"relaxation_and_ground_state": ["The learned potential PET-MAD, first guess at the structure, which DFT may not use (6 atoms): 11 s on 4 vCPUs (Intel Xeon).", "r²SCAN single point, 10 runs: from 7 s (6 atoms, 300 k-points, light settings) to 23 s (12 atoms, 150 k-points, spin-polarised, light settings) on 4 vCPUs (AMD EPYC), summing to 2.2 min.", "r²SCAN single point, 2 runs (12 atoms, spin-polarised, light settings): 14 s (150 k-points) and 14 s (192 k-points) on 16 vCPUs (AMD EPYC).", "r²SCAN relaxation (6 atoms, 384 k-points, 7 steps): 23 s on 4 vCPUs (AMD EPYC).", "r²SCAN relaxation (6 atoms, 960 k-points, 4 steps): 13 s on 16 vCPUs (AMD EPYC).", "r²SCAN single point with band energies (6 atoms, 480 k-points, bands at 342 k-points): 7 s on 16 vCPUs (AMD EPYC).", "r²SCAN single point with density of states (6 atoms, 300 k-points, 2,400-point k-mesh for the density of states): 8 s on 16 vCPUs (AMD EPYC).", "r²SCAN+SOC single point with density of states (6 atoms, 300 k-points, 2,400-point k-mesh for the density of states): 25 s on 16 vCPUs (AMD EPYC).", "Together these used 33 vCPU-minutes."]}}